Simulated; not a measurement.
{"formula": "(O2)Mn2F9", "space_group": "C2/c", "property": "orbital make-up of the electronic states", "method": {"name": "r²SCAN+U+rVV10 (U = 1.7 eV on Mn), with Löwdin's projections of the states", "program": "our DFT code", "known_error": "In our tests on eleven compounds of Cr to Ni, VASP's U, which acts on other orbitals than our DFT code's, gave the d states 1 to 9 points more of the valence edge, in one made the lowest empty state another band's, and moved the d states' centre up by up to 0.4 eV and the anion's p down by up to 0.6 in the five where those were compared, while another choice of orbitals often changes a share by 10 to 60% of itself."}, "notes": ["Our DFT code projects the states on free atoms' orbitals, made orthogonal by Löwdin's method, and our own script averages over energy, so counts and shares are approximate.", "A shell's centre is the mean energy of the middle 80% of its filled states, over all its element's atoms, and its marks are the means around their 10% and 90% points. Its count includes its share of the bonds, so a formally empty shell has one too.", "What a shell has below the lowest energy that is counted, as in the 2s bands of N, O and F, is left out, so its count can be short.", "Energies are from the valence-band top, and states are counted down to −12 eV. A shell may have gaps between its marks, so its centre is a mean and needn't be a level. Weight in a distant band can pull a mark far out, and the centre too.", "The U lowers the filled states of the shell that it acts on and raises the empty ones, so these figures depend on its size.", "The shares of the highest filled and the lowest empty state are means over any states that are degenerate with them. Those within 0.3 eV can differ, since a flatter band nearby can outweigh that state.", "The rest of the states lies in shells that aren't named, such as most elements' outer s, or in no orbital, as between the atoms. Most metals' empty p shells aren't projected on, so their neighbours' counts and shares take in part of that weight.", "The remaining notes are on the crystal's structure and ground state.", "In our tests on five chlorides and bromides, the gap in r²SCAN with a U was up to 1.5 eV too narrow. We have tested no fluoride, whose gap may be several eV too narrow.", "r²SCAN+U+rVV10 can choose the wrong magnetic order, or give one to a crystal that really has none."], "structure": {"cell": {"a": 17.18, "b": 8.198, "c": 9.107, "beta": 101.59}, "sites": [["Mn", "8f", 0.0739, 0.244, 0.0549], ["Mn", "8f", 0.1261, 0.3668, 0.4361], ["O", "8f", 0.1899, 0.0526, 0.7168], ["O", "8f", 0.1946, 0.1248, 0.8244], ["F", "8f", 0.0382, 0.246, 0.4785], ["F", "8f", 0.0647, 0.4419, 0.9476], ["F", "8f", 0.0707, 0.1411, 0.8857], ["F", "8f", 0.072, 0.0613, 0.1547], ["F", "8f", 0.0738, 0.3668, 0.2296], ["F", "8f", 0.1643, 0.3766, 0.6269], ["F", "8f", 0.1731, 0.1846, 0.4134], ["F", "8f", 0.1773, 0.2508, 0.0914], ["F", "8f", 0.2023, 0.4875, 0.3938]], "relaxed_in": "r²SCAN+U+rVV10 (U = 1.7 eV on Mn)", "starting_structure": "a calculated one from the Materials Project"}, "values": {"filled_shells": {"Mn 3d": {"electrons_per_atom": 4.6, "centre_eV": -3.54, "lower_mark_eV": -5.2, "upper_mark_eV": -0.4}, "O 2p": {"electrons_per_atom": 3.3, "centre_eV": -6.75, "lower_mark_eV": -8.7, "upper_mark_eV": -0.5}, "F 2p": {"electrons_per_atom": 5.5, "centre_eV": -2.19, "lower_mark_eV": -4.6, "upper_mark_eV": -0.6}}, "shares_within_0.3_eV_of_the_valence_band_top_percent": {"F 2p": 57, "Mn 3d": 22, "O 2p": 20, "the rest": 1}, "shares_within_0.3_eV_of_the_conduction_band_bottom_percent": {"O 2p": 77, "F 2p": 19, "Mn 3d": 3, "the rest": 1}, "shares_of_the_highest_filled_state_percent": {"F 2p": 71, "Mn 3d": 25, "O 2p": 2, "the rest": 1}, "shares_of_the_lowest_empty_state_percent": {"O 2p": 76, "F 2p": 18, "Mn 3d": 5, "the rest": 1}}, "ground_state": {"method": "r²SCAN+U+rVV10", "program": "our DFT code", "energy_above_hull_meV_per_atom": 0, "magnetic_order": "antiferromagnetic"}, "run_times": {"this_property": ["Our DFT code, r²SCAN+U+rVV10 single point with density of states (104 atoms, 3×3×3 k-mesh, 196-point k-mesh for the density of states, spin-polarised): 15 min on 16 vCPUs (AMD EPYC)."]}}